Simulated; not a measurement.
{"formula": "FePd8Au2", "space_group": "C2/m", "property": "Mössbauer parameters", "of": {"nucleus": "197Au"}, "method": {"name": "r²SCAN", "program": "dft", "known_error": "Those of linear gold(I) were 11 to 38% too small, and those of square-planar gold(III) up to 1.9 mm/s off, most of all where the measured one is near zero. These runs use the DFT code's usual PAW data, as the ground state did."}, "notes": ["The hyperfine field rests on the calculated magnetic order, leaves out its orbital and dipolar parts, which can be as large, and isn't given as a value. It has hardly been tested at this nucleus, and may be several times off.", "Spin–orbit coupling is left out, which can move the gradients at and beside Au. In our tests it moved some heavy elements' by next to nothing, and Bi's in Bi₂Se₃ by over half.", "The gradients are those of the magnetic state, whose order, uneven filling of the orbitals or slight distortion can give a site a gradient or an asymmetry that the structure's symmetry forbids.", "The remaining notes are on the crystal's structure and ground state.", "r²SCAN puts the magnetic metals Cr, Fe and Co too low in energy beside many of their compounds, so one that has been made can seem unstable, most of all where that element is among its competing phases.", "r²SCAN can give a metal moments that are too large, or that the real one lacks, and can choose the wrong order."], "structure": {"cell": {"a": 14.146, "b": 3.944, "c": 6.223, "beta": 105.5}, "sites": [["Fe", "2a", 0, 0, 0], ["Pd", "4i", 0.0872, 0, 0.4409], ["Pd", "4i", 0.1768, 0, 0.9087], ["Pd", "4i", 0.3689, 0, 0.8295], ["Pd", "4i", 0.4568, 0, 0.27], ["Au", "4i", 0.2747, 0, 0.3612]], "relaxed_in": "r²SCAN", "starting_structure": "a calculated one from the Alexandria database"}, "values": {"sites": {"Au": {"isomer_shift_mm_per_s": null, "quadrupole_splitting_mm_per_s": -0.12, "Vzz_1e21_V_per_m2": -1.04, "asymmetry": 0.77, "Vzz_axis": "towards a neighbouring Pd", "contact_hyperfine_field_T": null}}}, "ground_state": {"method": "r²SCAN", "program": "dft", "energy_above_hull_meV_per_atom": 6, "magnetic_order": "ferromagnetic"}, "notes_on_the_results": {"notes": ["The parameters are for atoms at rest. Velocities are for the γ ray of 77.3 keV. The splitting has the sign of eQVzz, for the ground level's tabulated quadrupole moment Q of +547 mb (Stone, IAEA, INDC(NDS)-0833, 2021).", "At Au the isomer shift comes out as +1.01 mm/s.", "At Au, a coarser mesh of k-points changes the quadrupole splitting by 0.01 mm/s.", "At Au the calculation gives a contact hyperfine field of −18.9 T, counted as positive along the crystal's net spin moment.", "By Löwdin's projections in the DFT code, Au's d orbitals hold 9.72 electrons, and dxy + dx²−y² − (dxz + dyz)/2 − dz² is +0.01, with z along the axis of Vzz. These counts move charge from anions to cations, so they compare only between sites with like neighbours, and to about 0.03 electron. A positive imbalance makes Vzz more positive, but uneven p orbitals, which aren't counted, often outweigh it.", "The isomer shift is against a source in Pt, from the density at the nucleus by a straight line that is fitted to the measured shifts of 12 sites. It misses those by nearly a fifth of their range, so the shift isn't given as a value."]}, "run_times": {"this_property": ["r²SCAN single point with electric field gradients (11 atoms, 1,250 k-points, spin-polarised): 2.1 min on 16 vCPUs (Intel Xeon).", "r²SCAN single point with electric field gradients on a coarser k-mesh as a check (11 atoms, 600 k-points, spin-polarised): 52 s on 16 vCPUs (Intel Xeon).", "r²SCAN single point (11 atoms, 640 k-points, spin-polarised): 94 s on 16 vCPUs (AMD EPYC).", "Together these used 73 vCPU-minutes."]}}